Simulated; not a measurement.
{"formula": "K3Ba2RuO6", "space_group": "C2/m", "property": "electric field gradients and quadrupole couplings", "method": {"name": "r²SCAN", "program": "dft", "known_error": "In our tests on 74 crystals, none a known magnet or with a U, 83 quadrupole couplings lay typically 10% from the measured ones, but small ones can be far off, and in four salts with nearly degenerate d orbitals Fe's Mössbauer splittings were mostly 1.6 to 3 times too large."}, "notes": ["The gradients are for atoms at rest. Vzz is the tensor's principal value of largest size. A coupling is the size of eQVzz/h, for the isotope's tabulated quadrupole moment Q (Stone, IAEA, INDC(NDS)-0833, 2021). A site's number counts its element's sites in the structure's order.", "The gradients are those of the magnetic state, whose order, uneven filling of the orbitals or slight distortion can give a site a gradient or an asymmetry that the structure's symmetry forbids. Where it makes a site's atoms differ, the largest is given. An NQR line leaves out the hyperfine field of that order, which would split it.", "The remaining notes are on the crystal's structure and ground state.", "r²SCAN can choose the wrong magnetic order, or give one to a crystal that really has none."], "caution": "Some of these results are doubtful; see the notes after them.", "structure": {"cell": {"a": 6.32, "b": 11.029, "c": 6.427, "beta": 109.2}, "sites": [["K", "2a", 0, 0, 0], ["K", "4g", 0, 0.3467, 0], ["Ba", "4h", 0, 0.1679, 0.5], ["Ru", "2d", 0, 0.5, 0.5], ["O", "4i", 0.2989, 0, 0.686], ["O", "8j", 0.1933, 0.3705, 0.6925]], "relaxed_in": "r²SCAN", "starting_structure": "a calculated one from the Alexandria database"}, "values": {"sites": {"K1": {"Vzz_1e21_V_per_m2": -6.91, "asymmetry": 0.51, "Vzz_axis": "at 32° to its shortest bond (to O)", "isotope": "39K", "quadrupole_coupling_size_MHz": 10.1, "highest_NQR_line_MHz": 5.25}, "K2": {"Vzz_1e21_V_per_m2": -5.05, "asymmetry": 0.14, "Vzz_axis": "at 57° to its shortest bond (to O)", "isotope": "39K", "quadrupole_coupling_size_MHz": 7.37, "highest_NQR_line_MHz": 3.7}, "Ba": {"Vzz_1e21_V_per_m2": 21.4, "asymmetry": 0.15, "isotope": "137Ba", "quadrupole_coupling_size_MHz": 122, "highest_NQR_line_MHz": 61.2}, "Ru": {"Vzz_1e21_V_per_m2": 0.46, "asymmetry": 0.96, "isotope": "101Ru", "quadrupole_coupling_size_MHz": 5.14, "highest_NQR_line_MHz": 1.37}, "O1": {"Vzz_1e21_V_per_m2": 8.02, "asymmetry": 0.06, "isotope": "17O", "quadrupole_coupling_size_MHz": 4.96, "highest_NQR_line_MHz": 1.49}, "O2": {"Vzz_1e21_V_per_m2": 8.25, "asymmetry": 0.03, "isotope": "17O", "quadrupole_coupling_size_MHz": 5.11, "highest_NQR_line_MHz": 1.53}}}, "ground_state": {"method": "r²SCAN", "program": "dft", "energy_above_hull_meV_per_atom": 36, "magnetic_order": "antiferromagnetic"}, "notes_on_the_results": {"notes": ["Where the asymmetry is near 1, Vzz's sign and axis say little.", "The remaining notes are on the crystal's structure and ground state.", "Without a U, the gap in r²SCAN of a compound with moments on an open d shell can be several times too narrow.", "The ground state leaves out spin–orbit coupling, which is strong on Ru, and can change or remove the moments, and with them the order and any gap."]}, "run_times": {"this_property": ["r²SCAN single point with electric field gradients (24 atoms, 96 k-points, spin-polarised): 32 s on 16 vCPUs (Intel Xeon)."]}}